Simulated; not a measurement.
{"formula": "K4SnGeSe6", "space_group": "P1", "property": "Mössbauer parameters", "of": {"nucleus": "119Sn"}, "method": {"name": "r²SCAN+rVV10", "program": "dft", "known_error": "In our tests its isomer shifts missed 27 measured ones by 0.12 mm/s on average, and its splittings were typically a quarter off, and too large for tin(II)."}, "notes": ["The parameters are for atoms at rest. Velocities are for the γ ray of 23.87 keV. The splitting has the sign of eQVzz, for the excited level's tabulated quadrupole moment Q of −132 mb (Stone, IAEA, INDC(NDS)-0833, 2021).", "The isomer shift is against CaSnO₃ or SnO₂, from the density at the nucleus by a straight line that is fitted to the measured shifts of 27 sites. How well it ranks similar crystals hasn't been tested.", "Spin–orbit coupling is left out, which can move the gradients at and beside Sn. In our tests it moved some heavy elements' by next to nothing, and Bi's in Bi₂Se₃ by over half.", "Where the asymmetry is near 1, the signs and Vzz's axis say little.", "The remaining notes are on the crystal's structure and ground state.", "The gap in r²SCAN+rVV10 is typically 20 to 30% too narrow, by our tests."], "values": {"sites": {"Sn": {"isomer_shift_mm_per_s": 1.5, "quadrupole_splitting_mm_per_s": 1.12, "Vzz_1e21_V_per_m2": 11.7, "asymmetry": 0.99}}}, "structure": {"cell": {"a": 6.824, "b": 7.455, "c": 8.542, "alpha": 75.07, "beta": 74.06, "gamma": 67.38}, "sites": [["K", "1a", 0, 0, 0], ["K", "1a", 0.211, 0.4115, 0.223], ["K", "1a", 0.4748, 0.7326, 0.4221], ["K", "1a", 0.751, 0.6728, 0.7943], ["Sn", "1a", 0.4655, 0.2654, 0.7969], ["Ge", "1a", 0.7592, 0.141, 0.4189], ["Se", "1a", 0.2579, 0.6135, 0.8234], ["Se", "1a", 0.3967, 0.1495, 0.56], ["Se", "1a", 0.4764, 0.0042, 0.0437], ["Se", "1a", 0.7449, 0.3848, 0.1874], ["Se", "1a", 0.85, 0.2491, 0.6318], ["Se", "1a", 0.9582, 0.8165, 0.3956]], "relaxed_in": "r²SCAN+rVV10", "starting_structure": "a calculated one from the Open Quantum Materials Database"}, "ground_state": {"method": "r²SCAN+rVV10", "program": "dft", "energy_above_hull_meV_per_atom": 6, "magnetic_order": "none"}, "notes_on_the_results": {"notes": ["At Sn the asymmetry is so near 1 that the quadrupole splitting and Vzz have no sign.", "By Löwdin's projections, Sn's valence shell holds 1.23 s and 2.12 p electrons, of which the p orbital along the axis of Vzz holds 0.74 electrons, and the two across it 0.69 each on average. These counts move charge from anions to cations, so they compare only between sites with like neighbours, and to about 0.03 electron. In our tests an imbalance of under 0.2 electron followed the gradient poorly. In a few test crystals an s electron was worth about +3.6 mm/s of shift, and a p electron −0.4."]}, "run_times": {"this_property": ["r²SCAN+rVV10 single point with electric field gradients (12 atoms, 120 k-points): 23 s on 16 vCPUs (Intel Xeon).", "r²SCAN+rVV10 single point (12 atoms, 120 k-points): 27 s on 16 vCPUs (Intel Xeon).", "Together these used 13 vCPU-minutes."]}}